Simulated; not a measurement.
{"formula": "NaAgPuBr6", "space_group": "P-31c", "property": "magnetic ground state among collinear orders", "method": {"name": "r²SCAN+rVV10", "program": "dft", "known_error": "On compounds of Ce, Yb and the actinides in our tests, it told rightly whether a magnet has a net moment or is an antiferromagnet in 29 of 41, and gave moments to 30 of 43 that have no magnetic order."}, "notes": ["The moments are spins alone, and a site's is that within a sphere whose radius is about 0.4 of its atom's shortest bond.", "The values with spin–orbit coupling rest on a further run, with no atom moved and the spins started along c. All the others leave it out. A small change in an actinide's spin doesn't show that the coupling matters little.", "A partly filled 5f shell has several states in r²SCAN, and a calculation can end in one that is up to 0.1 eV per atom above the lowest, with another gap and another ranking of the magnetic orders.", "The moments on plutonium are the spins alone, without the orbital moment, which opposes the spin and is usually as large or larger. The real moments on plutonium, and their order, may be quite different, or they may vanish. With five 5f electrons plutonium's real moment is about 1 μB at most, and with six it is zero, so a larger spin here doesn't mean a larger real moment.", "r²SCAN puts the filled 5f levels of plutonium too high and the empty ones too low, so the real gap may be much wider than r²SCAN's, as it was by 1.5 to 2 eV in our tests of three dioxides."], "caution": "Some of these results are doubtful; see the notes after them.", "structure": {"cell": {"a": 7.021, "c": 12.717}, "sites": [["Na", "2c", "1/3", "2/3", 0.25], ["Ag", "2b", 0, 0, 0], ["Pu", "2d", "2/3", "1/3", 0.25], ["Br", "12i", 0.0164, 0.3473, 0.622]], "relaxed_in": "r²SCAN+rVV10", "starting_structure": "a calculated one from the Alexandria database"}, "values": {"magnetic_order": "ferromagnetic", "kind_of_order_is_decided_in_this_method": true, "net_moment_μB_per_formula_unit": 4.0, "magnetisation_T": 0.17, "site_moments_μB": {"Pu": 4.07, "Br": -0.04}, "with_spin_orbit": {"sizes_of_spin_moments_μB": {"Pu": 3.85}, "net_spin_moment_μB_per_formula_unit": 3.87}, "without_it_on_the_same_k_points": {"sizes_of_spin_moments_μB": {"Pu": 4.07}, "net_spin_moment_μB_per_formula_unit": 4.0}, "list_of_orders": [{"order": "parallel spins", "energy_meV_per_magnetic_atom": 0}, {"order": "spins opposed in 2/3 of the Pu–Pu pairs at 7.02 Å and 1/3 at 7.54 Å", "energy_meV_per_magnetic_atom": 1.4}, {"order": "spins opposed in none of the Pu–Pu pairs at 7.02 Å and half at 7.54 Å", "energy_meV_per_magnetic_atom": 1.5}, {"order": "spins opposed in 2/3 of the Pu–Pu pairs at 7.02 Å and half at 7.54 Å", "energy_meV_per_magnetic_atom": 2.0}]}, "ground_state": {"method": "r²SCAN+rVV10", "program": "dft", "energy_above_hull_meV_per_atom": 10}, "notes_on_the_results": {"notes": ["By their coarse meshes of k-points, the list's energies can be several meV off.", "This is the lowest state found from six collinear starts. The list's distances and energies, per Pu, are from rougher runs with fewer k-points, on the structure relaxed from parallel spins. With the full k-points, and relaxed only where that promised a gain, the best other state lies 1.4 meV per Pu higher. The list leaves out further states, from +2.4 up."]}}